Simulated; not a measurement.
{"formula": "Ta2VTe2Se4", "space_group": "P3m1", "property": "magnetic ground state among collinear orders", "method": {"name": "r²SCAN+rVV10", "program": "dft", "known_error": "On metals of V to Ni other than oxides and halides in our tests, it told rightly whether a magnet has a net moment or is an antiferromagnet in 82 of 96, made strong magnets' net moments 14% too large on average, and gave moments to 13 of 22 that have no magnetic order. Its competing phases and elements may have used any of our builds. Put on one zero, their energies agreed within 0.13 meV per atom in nine of ten, but about one magnetic run in fifty ended in another state."}, "notes": ["The moments are spins alone, and a site's is that within a sphere whose radius is about 0.4 of its atom's shortest bond.", "A label such as Ta1 counts that element's sites, in the structure's order.", "The values with spin–orbit coupling rest on a further run, with no atom moved and the spins started along c. All the others leave it out.", "Moments that are too large can reverse the polarisation's sign, as they do in iron.", "In our tests, without rVV10, r²SCAN made most magnetic metals' net moments too large, a few by over half. A weak moment can be several times too large, and even a large one may not be real.", "Without a U, r²SCAN+rVV10 can turn an insulating sulfide or selenide with moments into a metal, as r²SCAN did GaV₄S₈ in our tests, though most such metals had no gap in HSE06 either."], "caution": "Some of these results are doubtful; see the notes after them.", "values": {"magnetic_order": "ferromagnetic", "kind_of_order_is_decided_in_this_method": false, "net_moment_μB_per_formula_unit": 2.62, "magnetisation_T": 0.14, "site_moments_μB": {"Ta1": 0.42, "Ta2": 0.41, "V": 1.16, "Te1": -0.1, "Te2": -0.1}, "spin_polarisation_at_fermi_level_percent": -51, "with_spin_orbit": {"sizes_of_spin_moments_μB": {"Ta": 0.32, "V": 1.18}, "net_spin_moment_μB_per_formula_unit": 2.26}, "without_it_on_the_same_k_points": {"sizes_of_spin_moments_μB": {"Ta": 0.39, "V": 1.15}, "net_spin_moment_μB_per_formula_unit": 2.52}, "list_of_orders": [{"order": "spins opposed in all of the Ta1–Ta2 pairs at 6.79 Å, none of the Ta2–V pairs at 7.07 Å and all of the Ta1–V pairs at 7.37 Å", "energy_meV_per_magnetic_atom": -0.3}, {"order": "spins opposed in none of the Ta1–Ta2 pairs at 6.79 Å, none of the Ta2–V pairs at 7.07 Å and all of the Ta1–V pairs at 7.37 Å", "energy_meV_per_magnetic_atom": -0.2}, {"order": "spins opposed in all of the Ta1–Ta2 pairs at 6.79 Å, none of the Ta2–V pairs at 7.07 Å and none of the Ta1–V pairs at 7.37 Å", "energy_meV_per_magnetic_atom": -0.1}, {"order": "parallel spins", "energy_meV_per_magnetic_atom": 0}, {"order": "Ta opposed to V (spins opposed in none of the Ta1–Ta2 pairs at 6.79 Å, all of the Ta2–V pairs at 7.07 Å and all of the Ta1–V pairs at 7.37 Å)", "energy_meV_per_magnetic_atom": 0.5}]}, "structure": {"cell": {"a": 3.493, "c": 20.625}, "sites": [["Ta", "1a", 0, 0, 0], ["Ta", "1b", "1/3", "2/3", 0.3143], ["V", "1a", 0, 0, 0.6427], ["Te", "1b", "1/3", "2/3", 0.557], ["Te", "1b", "1/3", "2/3", 0.7285], ["Se", "1a", 0, 0, 0.2342], ["Se", "1a", 0, 0, 0.3945], ["Se", "1b", "1/3", "2/3", 0.0801], ["Se", "1b", "1/3", "2/3", 0.9197]], "relaxed_in": "r²SCAN+rVV10", "starting_structure": "a calculated one from the Alexandria database"}, "ground_state": {"method": "r²SCAN+rVV10", "program": "dft", "energy_above_hull_meV_per_atom": 73}, "notes_on_the_results": {"notes": ["By their coarse meshes of k-points, the list's energies can be several meV off.", "The polarisation is averaged over about 0.1 eV, and is negative since it favours the minority spin.", "The magnetic order is undecided, since the lowest states are too close to rank with confidence. One of them has opposed spins and no net moment, and the values are for another.", "No state is clearly lower than this one, of those found from 24 collinear starts. The list's distances and energies, per Ta or V atom, are from rougher runs with fewer k-points, on the structure relaxed from parallel spins. With the full k-points, and relaxed only where that promised a gain, the best other state (spins opposed in none of the Ta1–Ta2 pairs at 6.79 Å, none of Ta2–V at 7.07 Å and all of Ta1–V at 7.37 Å) lies 0.3 meV per Ta or V atom lower. That is so slight that parallel spins are shown by convention. The list leaves out further states, from 0.0 up."]}}